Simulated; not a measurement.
{"formula": "YAuSe2", "space_group": "Ima2", "property": "spin–orbit splittings at the band edges", "method": {"name": "r²SCAN with spin–orbit coupling", "program": "dft", "known_error": "In our tests on 11 semiconductors with no atom heavier than tellurium, r²SCAN's split-off energies were typically 5% under the measured ones (in Carrier and Wei, arXiv:cond-mat/0403409), while its gaps are usually too narrow, and its spin splittings have had only one test against measurement (Sakano et al., arXiv:1205.3005)."}, "notes": ["The bands, and so the gap, were made self-consistent with spin–orbit coupling, with no atom moved.", "The ground state's gap with the coupling is from another run, whose band edges were sought in another way.", "Coordinates of k are in the reciprocal axes of the conventional cell."], "caution": "The crystal's structure or ground state is in some doubt; see the notes after the results.", "values": {"r²SCAN_gap_without_the_coupling_eV": 1.08, "r²SCAN_gap_with_the_coupling_eV": 0.98, "valence_top_at": "near k = (0.08, 0, 0)", "conduction_bottom_at": "near k = (0.45, 0.51, 0)", "valence_spin_splitting_meV": 48, "valence_spin_splitting_coefficient_α_eV_Å": 0.38, "conduction_spin_splitting_meV": 83, "conduction_spin_splitting_coefficient_α_eV_Å": 1.4}, "structure": {"cell": {"a": 7.841, "b": 3.903, "c": 12.495}, "sites": [["Y", "4b", 0.25, 0.0148, 0], ["Au", "4a", 0, 0, 0.1957], ["Se", "4a", 0, 0, 0.4237], ["Se", "4b", 0.25, 0.6041, 0.1844]], "relaxed_in": "r²SCAN", "starting_structure": "a calculated one from the Alexandria database"}, "ground_state": {"method": "r²SCAN", "program": "dft", "energy_above_hull_meV_per_atom": 88, "magnetic_order": "none"}, "notes_on_the_results": {"notes": ["Without the coupling, neither edge is a threefold level that lies clear of the other bands, so no split-off energy is given.", "Spins at the valence edge: the band's two branches lie 48 meV apart. The edge lies 0.067 Å⁻¹ from Γ, where time reversal makes them meet, and 12 meV higher than the band there. Near Γ they part by 2αk, with a linear coefficient α of 0.38 eV Å along [1 0 0] and next to nothing across it. The spins keep mostly to one axis, along [0 1 0]. Their component along it makes up 99% of their squared length, with each direction of k weighted by its splitting squared. Rashba's pattern makes up 61% of the spins' squared length, with the same weights.", "Spins at the conduction edge: the band's two branches lie 83 meV apart. The edge lies 0.045 Å⁻¹ from the zone-boundary point k = (0.5, 0.5, 0), where time reversal makes them meet, and 26 meV lower than the band there. Near that point they part by 2αk, with a linear coefficient α of 1.43 eV Å along [2 1 0], 0.37 roughly along [0 1 0], and next to nothing at right angles to both. The spins keep mostly to one axis, along [1 0 0]. Their component along it makes up 92% of their squared length, with each direction of k weighted by its splitting squared. Rashba's pattern makes up 1% of the spins' squared length, with the same weights.", "The remaining notes are on the crystal's structure and ground state.", "Another structure of this formula, one built by analogy with a form of YAgSe₂, in space group Pnma, lies 32 meV per atom below the crystal.", "At its size, the gap in r²SCAN is typically 20 to 40% too narrow, by our tests, and can be under half the real one."]}, "run_times": {"this_property": ["r²SCAN+SOC single point with band energies (8 atoms, 48 k-points, with a search for the band edges over many further k-points): 34 s on 16 vCPUs (AMD EPYC)."]}}